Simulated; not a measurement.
{"formula": "Zr2CSe", "space_group": "R3m", "property": "plasma frequency and Fermi velocity", "method": {"name": "r²SCAN", "program": "The DFT code and BoltzTraP2 26.3.1", "known_error": "In our tests on 28 metals, its plasma frequencies missed the measured ones by 13% in the median and were mostly too high, most of all in the magnets Fe and FeSn, at 1.7 and 2.6 times the measured."}, "notes": ["BoltzTraP2 interpolated the bands from 826 irreducible k-points. The sums over the Fermi surface are at 300 K, without spin–orbit coupling. The plasma frequency is Drude's, unscreened. All electrons are taken to have one mean free path λ, which isn't calculated. Correlations that make electrons heavier are left out."], "caution": "The crystal's structure or ground state is in some doubt; see the notes after the results.", "structure": {"cell": {"a": 3.462, "c": 19.038}, "sites": [["Zr", "3a", 0, 0, 0], ["Zr", "3a", 0, 0, 0.2048], ["C", "3a", 0, 0, 0.5982], ["Se", "3a", 0, 0, 0.7685]], "relaxed_in": "r²SCAN", "starting_structure": "a calculated one from the Alexandria database"}, "values": {"plasma_frequency_eV": 1.73, "rms_fermi_velocity_1e5_m_per_s": 4.07, "resistivity_times_mean_free_path_1e-16_ohm_m2": 69.7, "lowest_plasma_frequency_eV": 1.37, "highest_plasma_frequency_eV": 1.89, "resistivity_times_mean_free_path_along_best_axis_1e-16_ohm_m2": 60.3, "resistivity_times_mean_free_path_along_worst_axis_1e-16_ohm_m2": 101}, "ground_state": {"method": "r²SCAN", "program": "dft", "energy_above_hull_meV_per_atom": 22, "magnetic_order": "none"}, "notes_on_the_results": {"notes": ["The plasma frequency is 1.89 eV in the ab plane and 1.37 along c, with a root mean square of 1.73. On their own k-mesh, these sums have 0.11 states per eV and atom at the Fermi level.", "The resistivity times λ is 60.3 × 10⁻¹⁶ Ω m² in the ab plane and 101 along c, with a harmonic mean of 69.7.", "The remaining notes are on the crystal's structure and ground state.", "The crystal lies 22 meV per atom above another structure of this formula, one built by analogy with a form of Zr₂CS, in space group P6_3/mmc."]}, "run_times": {"this_property": ["r²SCAN single point with band energies, 5 runs (4 atoms, 722 k-points): from 12 s (bands at 132 k-points) to 30 s (bands at 826 k-points) on 4 vCPUs (Intel Xeon), summing to 1.8 min.", "BoltzTraP2, band interpolation and Boltzmann transport, 3 runs (4 atoms, 3 bands): from 4 s (319 irreducible k-points) to 7 s (826 irreducible k-points) on 4 vCPUs (AMD EPYC), summing to 16 s.", "Together these used 8.3 vCPU-minutes."]}}